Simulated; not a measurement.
{"material": "amorphous Al₇₅La₂₅ oxide", "nominal_atomic_percent": {"Al": 30.0, "La": 10.0, "O": 60.0}, "how_its_cells_were_made": "The learned potential PET-MAD-S 1.6 cooled 6 melts of about 100 atoms (starting temperature 3300 to 4400 K) at 73 to 97 K/ps, with its pressure corrected to DFT's, to 45% of their starting temperature, and then to 300 K in a few ps. VASP, in r²SCAN+rVV10 without spin, then relaxed each glass's atoms and volume at 0 K. Springs kept the hot anions from pairing. So fast a quench leaves more disorder than a real glass has, and the composition may really crystallise or unmix.", "cell": "Number 2 of 6. One cell's values scatter about the glass's.", "atoms_in_the_cell": {"Al": 30, "La": 10, "O": 60}, "structure": {"method": "A learned potential's quench, last relaxed in r²SCAN+rVV10 by our DFT code.", "cubic_cell_side_angstrom": 10.837, "positions_angstrom": {"Al": [[0.77, 9.38, 1.42], [10.24, 6.99, 6.38], [5.82, 6.25, 4.13], [7.02, 7.81, 6.4], [9.26, 9.94, 5.39], [0.26, 0.51, 6.64], [3.68, 7.34, 5.42], [1.1, 9.31, 4.86], [4.58, 6.27, 0.37], [0.09, 4.03, 0.9], [1.64, 5.0, 5.92], [5.16, 8.06, 9.1], [7.98, 7.76, 9.4], [9.91, 5.84, 9.18], [4.64, 10.52, 4.87], [8.67, 0.04, 8.63], [8.86, 2.54, 5.42], [8.93, 2.86, 9.85], [0.13, 3.07, 7.71], [5.53, 0.54, 2.19], [6.83, 9.58, 0.15], [7.24, 9.15, 3.48], [10.02, 6.88, 0.78], [7.12, 7.16, 1.56], [6.95, 0.34, 6.31], [2.46, 0.46, 2.89], [3.22, 9.66, 7.32], [3.26, 3.47, 0.46], [1.71, 3.34, 3.16], [3.69, 9.41, 0.57]], "La": [[2.42, 6.13, 8.8], [6.71, 4.73, 7.7], [9.73, 0.93, 2.8], [5.44, 1.43, 9.64], [1.17, 0.97, 10.24], [3.19, 2.2, 7.22], [8.96, 5.31, 4.09], [6.9, 3.69, 1.45], [2.26, 6.48, 2.58], [4.78, 3.18, 4.4]], "O": [[8.26, 0.91, 5.31], [1.42, 3.05, 0.38], [3.27, 2.54, 9.59], [3.11, 5.28, 0.3], [8.84, 9.76, 3.65], [5.02, 3.05, 0.48], [6.63, 8.06, 8.09], [9.14, 3.05, 3.74], [7.0, 7.37, 3.52], [2.17, 7.9, 4.58], [0.37, 7.72, 1.71], [3.77, 0.21, 8.19], [1.5, 9.82, 3.01], [8.19, 6.03, 8.92], [8.65, 6.24, 1.68], [4.8, 6.35, 9.46], [2.85, 6.16, 6.49], [8.09, 3.91, 6.12], [1.7, 10.11, 6.5], [0.11, 5.68, 5.38], [2.22, 3.77, 4.81], [9.62, 7.59, 10.1], [1.23, 1.69, 2.79], [0.56, 4.57, 2.53], [7.35, 9.42, 5.73], [3.83, 7.74, 1.1], [6.52, 4.69, 3.84], [9.57, 1.3, 9.45], [1.51, 4.12, 7.47], [4.17, 9.12, 5.84], [9.39, 3.16, 0.72], [6.72, 7.68, 10.65], [3.83, 0.08, 1.66], [0.99, 1.49, 7.99], [10.83, 5.52, 10.76], [4.9, 3.61, 6.81], [10.56, 10.68, 0.97], [3.4, 0.78, 4.29], [9.93, 3.95, 8.83], [5.07, 9.52, 10.26], [5.66, 6.83, 5.83], [7.24, 3.18, 9.67], [10.37, 2.28, 6.28], [2.02, 9.64, 0.17], [10.43, 8.48, 5.48], [6.05, 2.01, 2.92], [10.82, 0.03, 4.92], [7.17, 0.69, 7.98], [0.11, 6.59, 7.95], [3.52, 8.27, 8.35], [7.29, 8.95, 1.72], [4.11, 6.33, 3.95], [5.4, 0.9, 5.84], [8.05, 9.63, 9.69], [6.52, 0.43, 0.74], [8.47, 6.82, 6.19], [5.72, 10.12, 3.5], [3.25, 3.55, 2.36], [9.65, 10.4, 7.23], [5.88, 5.87, 1.46]]}}, "density": {"method": "The volume that VASP's r²SCAN+rVV10 gave after the learned potential's quench.", "known_error": "It was 4% from the measured density (root mean square) in 45 oxide glasses and dense films.", "g_per_cm3": 4.12}, "thermal_conductivity": {"method": "Calculated by the harmonic theory of Allen and Feldman, in r²SCAN+rVV10 without spin, by our plane-wave PAW DFT code. That relaxed the cell's atoms again at its volume, to 0.003 eV/Å, and found its force constants by perturbation theory, at 500 eV and Γ. They were interpolated to 4×4×4 wavevectors, with the long-ranged forces of the Born charges. A mode's diffusivity sums its couplings to the others by the heat flux, and we gave that sum's delta function a Gaussian's standard deviation of 1.3 meV, which is four spacings of the lower half of the modes. The modes have Bose–Einstein statistics, and the structure is frozen at every temperature. Anharmonicity, the long free paths of sound waves, any electrons' heat and a film's interfaces are left out.", "known_error": "It usually reads low, and it failed its check on films. For about 55 bulk oxide glasses at room temperature, it gave a median 0.8 of the measured value, and 0.65 to 1.1 for eight in ten. About a quarter of those were measured as diffusivities, which we multiplied by our own heat capacities. For 19 oxide and nitride films the median was 0.8 too, but that range was 0.5 to 1.6, and it predicted the changes between one laboratory's films no better than assuming none. In–Zn and In–Ga–Zn oxides read 0.45 to 0.75, and no oxide of Hf or Zr could be checked. Other temperatures are nearly unchecked, and the cold values can be much lower still, as Si₃N₄'s was at 100 K.", "at_300_k_w_per_m_k": 0.961, "along_x_y_and_z_at_300_k_w_per_m_k": [0.985, 0.957, 0.942], "by_temperature_w_per_m_k": {"100 K": 0.42, "150 K": 0.62, "200 K": 0.769, "250 K": 0.88, "300 K": 0.961, "400 K": 1.07, "500 K": 1.13, "600 K": 1.17}}, "dielectric_response": {"method": "Perturbation theory in r²SCAN+rVV10 by our DFT code, on a shifted 2×2×2 mesh, with the ions' part from the harmonic modes at Γ. One soft mode can dominate that part in a cell.", "known_error": "These weren't themselves checked against measurements. In 356 oxide cells both constants were a median 2% above those of a method in VASP, whose static constant erred by about 25% against measured oxides. That one was 1.6 to 1.8 times too high for five of nine films with much La or Zr, and only 0.4 to 0.6 of the four highest measured constants, those of Nb₂O₅, SrTa₂O₆, LaLuO₃ and a bismuth borate.", "electronic_dielectric_constant": 3.17, "static_dielectric_constant": 12.7, "mean_born_charges_e": {"Al": 2.7, "La": 3.94, "O": -2.01}}, "run_times": ["r²SCAN+rVV10 relaxation, perturbation theory with a field and Allen–Feldman sums in our DFT code (100 atoms): 405 s on 16 vCPUs (AMD EPYC)."]}